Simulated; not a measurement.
{"formula": "HfSn2", "space_group": "P6_222", "property": "phonon-limited electrical resistivity", "method": {"name": "Harmonic phonons and their coupling to the electrons by linear response in PBEsol, with spin–orbit coupling, and then the Boltzmann equation, whose result our own script scales to the converged plasma energy", "program": "dft", "known_error": "In our tests on 16 heavy metals it gave 0.6 to 1.3 times the measured resistivities, and typically 0.85 times."}, "notes": ["The mesh of phonons stands for a supercell 15 Å wide. The electrons' smearing of 0.4 eV, with which the phonons were calculated, can hide a weak charge-density wave. For the sums over the Fermi surface, the phonons and their coupling were interpolated onto a much denser mesh.", "The resistivity that is given without an axis is the inverse of the conductivity's mean over directions, the mean free path is a mean too, and the plasma energy a root mean square.", "In our tests on 19 superconductors, which were without spin–orbit coupling, λ in PBEsol missed the value inferred from experiment by a factor of 1.4 on average.", "It's in PBEsol since we don't run r²SCAN's linear response with spin–orbit coupling."], "caution": "Some of these results are doubtful; see the notes after them.", "structure": {"cell": {"a": 5.505, "c": 7.637}, "sites": [["Hf", "3c", 0.5, 0, 0], ["Sn", "6i", 0.1673, 0.3346, 0]], "relaxed_in": "r²SCAN", "starting_structure": "a calculated one from the Materials Project"}, "values": {"resistivity_300K_microohm_cm": 20, "resistivity_by_axis_300K_microohm_cm": {"a": 19, "c": 22}, "resistivity_rise_300K_percent_per_K": 0.35, "resistivity_77K_microohm_cm": 3.9, "resistivity_of_8nm_wire_along_best_of_three_axes_300K_microohm_cm": 36, "current_weighted_mean_free_path_300K_nm": 8.7, "drude_lifetime_300K_fs": 12, "electronic_thermal_conductivity_by_wiedemann_franz_300K_W_per_m_K": 36, "plasma_energy_eV": 4.5, "plasma_energy_by_axis_eV": {"a": 4.6, "c": 4.2}, "root_mean_square_fermi_speed_1e6_m_per_s": 0.64, "states_of_both_spins_at_fermi_level_per_eV_per_atom": 0.42, "electron_phonon_coupling_lambda": 0.34, "transport_electron_phonon_coupling": 0.35, "phonon_energy_below_which_half_of_the_transport_coupling_lies_meV": 12, "phonon_energy_below_which_half_of_the_resistivity_at_77K_lies_meV": 11}, "ground_state": {"method": "r²SCAN", "program": "dft", "energy_above_hull_meV_per_atom": 0, "magnetic_order": "none"}, "notes_on_the_results": {"notes": ["The values aren't for the structure given, but for the one to which it relaxes again in PBEsol without spin–orbit coupling, where its volume is 2.2% smaller.", "In μΩ cm, the resistivity is 1207 times the transport coupling, λ_tr, over the square of the plasma energy in eV, times 0.98 for how fully 300 K excites the phonons, and times 1.00 for the rest: the current favours the states that scatter least, and the bands change within kT of the Fermi level. The rise with temperature and the value at 77 K are by Ziman's formula, which at 77 K lay 10 to 80% above the full Boltzmann equation in our tests.", "The wire is a square one along a, the best of three directions at right angles, whose walls scatter every electron diffusely. Wires in other directions may differ: in our two tests on cubic metals, they gave up to 7% more in NiAl, and about twice as much in ReO₃.", "The mean free path isn't scaled to the converged plasma energy, and its convergence with the mesh for the Fermi surface wasn't checked. With an eighth of the points on the mesh for the Fermi surface, the resistivity comes out within 1%, and the wire's differs by under 1%. The full mesh's density of states is within 3% of the converged one. The phonons' own mesh wasn't refined. At q = (0.5, 0, 0) and q = (0.5, 0, 0.5) in the reciprocal axes of the cell that is given, where a distortion would double the primitive cell, the phonons are merely interpolated, so an instability there could be missed."]}, "run_times": {"this_property": ["PBEsol single point, 2 runs (9 atoms): 7 s (48 k-points) and 10 s (567 k-points) on 4 vCPUs (AMD EPYC).", "PBEsol relaxation (9 atoms, 245 k-points, 5 steps): 11 s on 4 vCPUs (AMD EPYC).", "PBEsol relaxation (9 atoms, 567 k-points, 4 steps): 11 s on 16 vCPUs (AMD EPYC).", "PBEsol+SOC DFPT electron–phonon coupling with its ground state, Boltzmann resistivity and Eliashberg equations (9 atoms, 144 k-points, 18-point q-mesh, 3,888-point fine k- and q-mesh): 34 min on 60 vCPUs (Intel Xeon).", "Together these used 34 vCPU-hours."]}}